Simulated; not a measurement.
{"title": "A matched pair for the selective deposition of HfO₂: Hf(MeCp)₂Me(OMe), with hexyne as the inhibitor, on W(110) and on SiO₂", "precursor": "Hf(MeCp)₂Me(OMe) [methoxo(methyl)bis(methylcyclopentadienyl)hafnium]", "inhibitor": "hexyne [3-hexyne]", "co-reactant": "H₂O [water]", "series": ["Selective deposition: each precursor, after hexyne [3-hexyne], on two surfaces. The first is bare W(110), and the second is amorphous SiO₂ with 4.1 OH per nm²", "Selective deposition: Hf(MeCp)₂Me(OMe) [methoxo(methyl)bis(methylcyclopentadienyl)hafnium], after each inhibitor, on two surfaces. The first is bare W(110), and the second is amorphous SiO₂ with 4.1 OH per nm²"], "method": "Plane-wave PAW DFT, on periodic slabs. Learned potentials quenched any glass and proposed the poses and paths, and r²SCAN+rVV10 refined the lowest, so it gives the structures, bond lengths and charges. The other functionals' energies are single points on those structures, with hybrids only where the slab has a gap. A lower pose or path may exist, and only a few sorts of first reaction were searched. On a layer those were up to three sorts at what is left of the surface, and one attack on the inhibitor.", "known_errors": "Such calculations failed our test of whether they predict a measured selectivity. A kinetic rule, which we fixed beforehand, turned their energies into a call of growth on one surface, on the other, or with no selectivity. It was right for 22 of 50 published cases (44%), where always saying “no selectivity” is right for 25. Of the 25 selective cases it got 6 and had 3 backwards, and it called 9 of the other 25 selective. Where all the functionals agreed it was right for 19 of 38. On 24 further cases it got 11, as does that same guess. This tests the slabs, the energies and that rule together, and says nothing of any one energy's accuracy. The simpler comparisons of rates that are given here weren't tested themselves, and neither they nor the methods' agreement should be read as a forecast of whether or where a film grows. Each surface is one small, ideal patch, which is taken to stay as it is. A rate is that of the most reactive site that was found, however scarce, so a face with few such sites can seem as reactive as one with many. Steps, grain boundaries, dirt, later reactions, the precursor's decomposition in the gas and the growth of nuclei are left out, so a ratio of first steps' rates isn't a film's selectivity. This method's transition states missed our check against measurements: r²SCAN+rVV10 put 18 of 19, mostly of small molecules on silicon and metals, lower against the gas than experiments do, and was off by 0.38 eV on average (76% of their mean size, or 3.7 decades in a rate at 250 °C), and rev-vdW-DF2 by 0.30 eV (59%). A second check judged r²SCAN+rVV10's mean errors by pass marks that we fixed beforehand. Its measurements are mostly of small molecules, and its desorptions mostly of weakly bound ones, near 200 K. The 55 free-energy barriers to desorption from metals were 22% off, mostly too high, which passes, but is no better than guessing one value for all (rev-vdW-DF2 was 30% off, mostly too low, and misses). Without Au and Ag r²SCAN+rVV10's error is 32%, which would miss. The 31 on bare oxides and graphite were 18% off, which passes (rev-vdW-DF2 was 29% off, and misses). The 20 prefactors of desorption were 1.5 decades off, mostly too high, which only just passes, but is no better than guessing one value for all. The 16 free-energy barriers to a first reaction on metals were 26% off, mostly too low, which misses (rev-vdW-DF2 was 26% off, mostly too low, and misses). The 14 free-energy barriers to a layer's decomposition on metals were 51% off, mostly too high, which misses, and is no better than guessing one value for all (rev-vdW-DF2 was 50% off, and misses). The worst was four times too high, in a perfect layer that left its fragments no free site, and 3 more layers gave no value. The 10 chances that a precursor reacts at a collision were 4.2 decades off, too high in 8, which misses, and is no better than guessing one value for all (rev-vdW-DF2 was 4.0 decades off, too high in 8, and misses). About half of those references are our estimates from the dose that saturates a face, whereas the calculation is for its best site. The 12 chances that H₂ or CH₄ reacts at a collision with a metal were 1.6 decades off, too high in 12, which passes (rev-vdW-DF2 was 1.0 decades off, too high in 10, and passes). The 43 full layers' densities were 27% off, which misses. On metals the outcome was right for 42 of 43 molecules that react on heating, and 18 of 27 that leave whole, which misses. Another 5 of its slowest cases hadn't ended. No rate was checked for a precursor of Mo, Ru or Hf, on a native oxide, or for any precursor on a layer. The SiO₂ slab isn't in its lowest form. The values here count from the slab as it was prepared, unless they say otherwise.", "definitions": "Energies are electronic ones, in eV, with no zero-point term. A binding energy, a top and a reaction energy count from the surface and the molecule apart, and are negative where they lie lower. A reaction's top is its highest saddle, or what stands in for one, and its products may lie higher still. Its barrier is that top above the whole molecule's bound state, as it's given. No barrier was searched between that state and the gas or a path's start, so the desorption barrier is taken as the binding's size. A reaction's values are those of the site where its path was followed, and its product may lie lower at another. A table of the fastest reaction's rates takes each method's own fastest at each temperature. But on a layer each reaction's way in from the gas was followed too, and gives the top where it's the harder step. A layer's loss counts from the intact layer, with any co-reactant apart. It's that of one of the better-held molecules, so a weaker one may go sooner, and the last ones later. A method that has no value for it is given r²SCAN+rVV10's in the fates. Those and the uptakes are a freshly dosed layer's, before any co-reactant. A star marks what is bound to the surface, and ·H a molecule or ligand that has taken up a hydrogen.", "rates": {"about": "Rates are by transition-state theory, from each named method's energies on r²SCAN+rVV10's structures, with a value for each temperature. The spread is the range of the methods' logarithms. rev-vdW-DF2 and optB88-vdW are close kin, so their agreement shows little. Gases are ideal, with their translation, rigid rotation, symmetry number and spin. Calculated vibrations are r²SCAN+rVV10's harmonic ones, of the whole molecule and of the surface's light atoms that it engages. A small imaginary one counts as real, and any under 50 cm⁻¹ is raised to that. Estimated vibrations come from a rule of ours, which turns a gas's rigid motions into soft vibrations and is fitted to calculated ones, so their prefactors are only typical ones. On 919 calculated states, most of them outside that fit, it misses the free energy's thermal part by 12% on average (about 13-fold in a rate at 280 °C), and by far more with bulky ligands, so it's shifted to match a like calculated state where there is one. For a bulky precursor that is bonded or reacting on an insulator's layer, that shift instead comes from fits of ours to how tightly its structure is held, made on about 4,000 calculated states. With each face left out in turn, they miss those states' thermal part by 5% on average (about threefold in a rate at 250 °C). They're less sure in the most crowded states, and at a top that is no saddle. On a conductor's layer the same fits are used, and are less sure, since they were made on insulators. They're corrected there by half of their mean miss on the clean face, for that precursor or else for others. Every site is taken to cover 0.2 nm², to match the calculated one, to ignore its neighbours and to trap each molecule that strikes it while it's empty. Desorption follows from that by detailed balance. “At once” marks a constant over kT/h, about 10¹³ s⁻¹, where this theory fails and no spread is given. A reaction's rate is how fast an unreacted site is converted for good, if that were its only reaction. A product can fall back until its by-product leaves, or until a further step uses it up, which is assumed to take a second. Only the time that a site spends unreacted is counted, so a rate can exceed that step's. A layer's group that leaves as a molecule counts as lost only once it's in the gas. An H atom that splits off an arriving molecule on a metal is assumed not to return. The rate includes the wait for a molecule, so it can't exceed the collisions, and methods that all reach that limit may still differ on the barrier. Tunnelling, other conformers and a weakly bound molecule's free gliding are left out, so the spread isn't the whole error. These are single steps on an ideal face, and not rates of growth.", "celsius": [150, 250, 350], "pressures_Pa": {"precursor": 10, "inhibitor": 100, "co-reactant": 100}}, "surfaces": {"W(110)": {"is": "bare W(110)", "work_function_eV": {"r²SCAN+rVV10": 4.99}}, "SiO₂": {"is": "amorphous SiO₂ with 4.1 OH per nm²", "note": "This is one patch of 1.5 nm² of one glass, whose sites differ from each other and from other patches'. It has strained small rings, and hollows about 5 Å deep.", "its_form_here": "These are the values of another form of the surface, 0.02 eV below the prepared one in r²SCAN+rVV10, to which it relaxed once a molecule was taken off.", "slab's_band_edges_from_the_vacuum_eV": {"r²SCAN+rVV10": {"highest_filled": -7.93, "lowest_empty": -1.73}, "HSE06-D3(BJ)": {"highest_filled": -8.87, "lowest_empty": -1.54}}}}, "precursor_on_the_clean_surfaces": {"SiO₂": {"cell": "1.45 nm², 101 atoms before the gas, 1×1 k-points and 540 eV", "whole_molecule": {"shortest_distances_Å": {"its O to the face's H": 1.56}, "its_most_stretched_bond": "Hf–O, by 4%", "bader_charge_of_the_bound_molecule_e": 0.09, "binding_energy_eV": {"r²SCAN+rVV10": -1.55, "rev-vdW-DF2": -1.45, "optB88-vdW": -1.84, "HSE06-D3(BJ)": -1.7, "ωB97M-V": -1.61, "spread": "0.39 eV (25%)"}, "vibrations": "calculated", "desorption": {"log10_prefactor_per_second_at_250_C": 20.0, "log10_rate_constant_per_second": {"r²SCAN+rVV10": [2.6, 6.0, 8.2], "rev-vdW-DF2": [3.8, 6.9, 9.0], "optB88-vdW": [-0.9, 3.1, 5.8], "HSE06-D3(BJ)": [0.8, 4.5, 6.9], "ωB97M-V": [1.9, 5.4, 7.7], "spread": [4.7, 3.8, 3.2]}}}, "fastest_reaction_by_r²SCAN+rVV10_at_250_C": {"equation": "O–H* + Hf(MeCp)₂Me(OMe) → O–Hf(MeCp)₂(OMe)* + CH₄", "doubts": ["Some of these results are doubtful; see the notes after them."], "sort": "exchange of its Me with the face's O–H", "lengths_at_its_top_Å": {"O–H, parting": 1.29, "Hf–C, parting": 2.41, "H–C, forming": 1.38, "Hf–O, forming": 3.57}, "reaction_energy_with_the_by_product_in_the_gas_eV": {"r²SCAN+rVV10": -2.88, "rev-vdW-DF2": -2.74, "optB88-vdW": -3.15, "HSE06-D3(BJ)": -2.94, "ωB97M-V": -2.95, "spread": "0.41 eV (14%)"}, "desorption_barrier_of_the_by_product_eV": "The products lie under 0.1 eV higher apart than where the path ended, which may be a strained state.", "vibrations": "calculated and estimated", "log10_prefactor_per_second_at_250_C": 12.4, "notes_on_the_results": {"doubts": ["Another proposed path, which might be lower, came to nothing in DFT."]}}, "other_reactions": [{"equation": "O–H* + Hf(MeCp)₂Me(OMe) → O–Hf(MeCp)₂Me* + MeOH", "r²SCAN+rVV10": {"reaction_energy_with_the_by_product_in_the_gas_eV": -1.07}}]}}, "inhibitor_on_the_clean_surfaces": {"W(110)": {"cell": "1.13 nm², 64 atoms before the gas, 3×3 k-points and 510 eV", "whole_molecule": {"shortest_distances_Å": {"its C to the face's W": 2.14}, "its_most_stretched_bond": "C–C, by 18%", "bader_charge_of_the_bound_molecule_e": -1.23, "binding_energy_eV": {"r²SCAN+rVV10": -5.03, "rev-vdW-DF2": -4.49, "optB88-vdW": -4.3, "spread": "0.73 eV (15%)"}, "vibrations": "calculated", "desorption": {"log10_prefactor_per_second_at_250_C": 19.1, "log10_rate_constant_per_second": {"r²SCAN+rVV10": [-40.7, -29.2, -21.5], "rev-vdW-DF2": [-34.2, -24.0, -17.1], "optB88-vdW": [-31.9, -22.2, -15.6], "spread": [8.8, 7.0, 5.9]}}}, "fastest_reaction_by_r²SCAN+rVV10_at_250_C": {"equation": "hexyne → C₆H₉* + H*, by C–H scission", "doubts": ["Some of these results are doubtful; see the notes after them."], "sort": "scission of one of its C–H bonds", "lengths_at_its_top_Å": {"C–H, parting": 1.64}, "bader_charge_of_the_gas's_atoms_at_its_end_e": -1.89, "barrier_eV": {"r²SCAN+rVV10": 0.53, "rev-vdW-DF2": 0.49, "optB88-vdW": 0.55, "spread": "0.06 eV (11%)"}, "top_eV": {"r²SCAN+rVV10": -4.5, "optB88-vdW": -3.75}, "reaction_energy_eV": {"r²SCAN+rVV10": -5.15, "rev-vdW-DF2": -4.57, "optB88-vdW": -4.35, "spread": "0.80 eV (16%)"}, "vibrations": "calculated", "log10_prefactor_per_second_at_250_C": 13.4, "notes_on_the_results": {"doubts": ["By r²SCAN+rVV10 at 250 °C its H could return within a second, so its rate holds only if that H is carried off.", "Its reaction energy is that of a lower form of the product, to which no way was calculated."]}}, "log10_rate_of_the_fastest_reaction_per_site_per_second": {"r²SCAN+rVV10": [5.5, 5.4, 5.4], "rev-vdW-DF2": [5.5, 5.4, 5.4], "optB88-vdW": [5.5, 5.4, 5.4], "spread": [0.0, 0.0, 0.0]}}}, "inhibitor_layers": {"W(110)": {"form": "a layer of C₆H₉ from hexyne, held by C–W bonds (hexyne → C₆H₉* + ½ H₂)", "molecules_in_the_cell": 5, "molecules_per_nm2": 3.4, "height_Å": 4.8, "bonds_to_the_face": {"C–W": {"for_each_molecule": 7.0, "mean_Å": 2.26}}, "share_of_the_face_hidden_from_above": 0.96, "widest_opening_from_above_Å": 1.0, "widest_opening_with_one_missing_Å": 3.5, "energy_of_adding_the_first_eV": {"r²SCAN+rVV10": -4.07, "rev-vdW-DF2": -3.72, "optB88-vdW": -3.58, "spread": "0.49 eV (12%)"}, "loss_by_H₂O": {"equation": "C₆H₉* + H₂O → hexyne + OH*", "doubts": ["Some of these results are doubtful; see the notes after them."], "top_eV": {"rev-vdW-DF2": -0.11, "optB88-vdW": -0.09}, "note": "In r²SCAN+rVV10 its top is crossed far faster than this, and the rate is set by the escape of what leaves.", "reaction_energy_with_the_by_product_adsorbed_eV": {"rev-vdW-DF2": -1.01, "optB88-vdW": -1.09}, "reaction_energy_with_the_by_product_in_the_gas_eV": {"r²SCAN+rVV10": 2.38, "rev-vdW-DF2": 2.11, "optB88-vdW": 1.95, "spread": "0.43 eV (18%)"}, "vibrations": "calculated", "log10_rate_per_molecule_per_second": {"rev-vdW-DF2": [-16.5, -11.5, -8.2], "optB88-vdW": [-15.2, -10.1, -7.0]}, "notes_on_the_results": {"doubts": ["The layer is crowded, in that its weakest molecule gains 1.1 eV less than a lone one in r²SCAN+rVV10. Any one molecule's loss can relieve that, so a fast loss may only thin the layer."]}}}, "SiO₂": {"form": "a layer of C₆H₁₁ from hexyne, held by C–O bonds, in place of some of the face's H (hexyne + H* → C₆H₁₁*)", "doubts": ["Some of these results are doubtful; see the notes after them."], "molecules_in_the_cell": 5, "molecules_per_nm2": 3.4, "height_Å": 4.4, "bonds_to_the_face": {"C–O": {"for_each_molecule": 1.0, "mean_Å": 1.39}}, "share_of_the_face_hidden_from_above": 0.94, "widest_opening_from_above_Å": 1.2, "widest_opening_with_one_missing_Å": 4.1, "face's_protons_left_in_the_cell": {"O–H": 1}, "energy_of_adding_the_first_eV": {"r²SCAN+rVV10": -1.68, "rev-vdW-DF2": -1.61, "optB88-vdW": -1.79, "HSE06-D3(BJ)": -1.78, "ωB97M-V": -1.64, "spread": "0.18 eV (11%)"}, "notes_on_the_results": {"doubts": ["By r²SCAN+rVV10 this form wouldn't be taken up in 100 s at 100 Pa and then stay for a second, between 100 and 300 °C, so the layer may not form.", "The layer with a hole lies 0.3 eV above the best packing of as many molecules, and one of its face's atoms is 1.6 Å from its place on the clean face. So the hole may be more reactive than a site that was never filled."]}}}, "precursor_on_a_full_layer": {"W(110)": {"not_searched": ["No attack on the inhibitor was searched, since none of the usual sorts suits it and this precursor."], "whole_molecule": {"shortest_distances_Å": {"its H to an inhibitor's H": 2.23}, "height_of_its_Hf_above_the_undisturbed_layer's_highest_heavy_atom_Å": 3.7, "bader_charge_of_the_bound_molecule_e": 0.01, "binding_energy_eV": {"r²SCAN+rVV10": -0.74, "rev-vdW-DF2": -0.63, "optB88-vdW": -0.92, "spread": "0.29 eV (39%)"}, "vibrations": "estimated", "desorption": {"log10_prefactor_per_second_at_250_C": 18.8, "log10_rate_constant_per_second": {"r²SCAN+rVV10": [11.3, 12.7, "at once"], "rev-vdW-DF2": [12.6, "at once", "at once"], "optB88-vdW": [9.1, 11.0, 12.2], "spread": [3.5, null, null]}}}, "fastest_reaction_by_r²SCAN+rVV10_at_250_C": {"equation": "Hf(MeCp)₂Me(OMe) → C₁₄H₁₉HfO* + H*, by C–H scission", "doubts": ["Some of these results are doubtful; see the notes after them."], "sort": "scission of one of its C–H bonds", "lengths_at_its_top_Å": {"C–H, parting": 2.03}, "barrier_eV": {"r²SCAN+rVV10": 2.01, "rev-vdW-DF2": 2.06, "optB88-vdW": 2.08, "spread": "0.07 eV (3%)"}, "top_eV": {"r²SCAN+rVV10": 1.27, "rev-vdW-DF2": 1.43, "optB88-vdW": 1.16, "spread": "0.27 eV (21%)"}, "reaction_energy_eV": {"r²SCAN+rVV10": 0.28, "rev-vdW-DF2": 0.52, "optB88-vdW": 0.28, "spread": "0.24 eV (86%)"}, "vibrations": "estimated", "log10_prefactor_per_second_at_250_C": 10.2, "notes_on_the_results": {"doubts": ["By r²SCAN+rVV10 at 250 °C its H could return within a second, so its rate holds only if that H is carried off.", "Its product has a HfC₁₄H₁₉O with no bond to the face or the layer. Whether that would stay wasn't calculated."]}}, "log10_rate_of_the_fastest_reaction_per_site_per_second": {"r²SCAN+rVV10": [-18.5, -15.9, -14.1], "rev-vdW-DF2": [-20.4, -17.5, -15.4], "optB88-vdW": [-17.2, -14.9, -13.2], "spread": [3.2, 2.6, 2.2]}, "other_reactions": [{"equation": "Hf(MeCp)₂Me(OMe) → Hf(MeCp)₂(OMe)* + Me*", "doubts": ["Some of these results are doubtful; see the notes after them."], "r²SCAN+rVV10": {"reaction_energy_eV": 0.57}, "notes_on_the_results": {"doubts": ["Its product has a HfC₁₃H₁₇O with no bond to the face or the layer. Whether that would stay wasn't calculated."]}}]}, "SiO₂": "It wasn't calculated, since this layer isn't shown to stay at any of these temperatures, by any of the methods."}, "precursor_on_a_layer_with_one_molecule_missing": {"W(110)": {"not_searched": ["No attack on the inhibitor was searched, since none of the usual sorts suits it and this precursor."], "whole_molecule": {"shortest_distances_Å": {"its H to an inhibitor's H": 2.17}, "height_of_its_Hf_above_the_undisturbed_layer's_highest_heavy_atom_Å": 2.8, "bader_charge_of_the_bound_molecule_e": -0.03, "binding_energy_eV": {"r²SCAN+rVV10": -0.97, "rev-vdW-DF2": -0.83, "optB88-vdW": -1.16, "spread": "0.33 eV (34%)"}, "vibrations": "estimated", "desorption": {"log10_prefactor_per_second_at_250_C": 18.8, "log10_rate_constant_per_second": {"r²SCAN+rVV10": [8.5, 10.5, 11.8], "rev-vdW-DF2": [10.2, 11.9, 13.0], "optB88-vdW": [6.3, 8.7, 10.3], "spread": [3.9, 3.2, 2.7]}}}, "fastest_reaction_by_r²SCAN+rVV10_at_250_C": {"equation": "Hf(MeCp)₂Me(OMe) → C₁₄H₁₉HfO* + H*, by C–H scission", "doubts": ["Some of these results are doubtful; see the notes after them."], "sort": "scission of one of its C–H bonds", "lengths_at_its_top_Å": {"C–H, parting": 1.64}, "barrier_eV": {"r²SCAN+rVV10": 1.11, "rev-vdW-DF2": 1.17, "optB88-vdW": 1.29, "spread": "0.18 eV (16%)"}, "top_eV": {"r²SCAN+rVV10": 0.14, "rev-vdW-DF2": 0.35, "optB88-vdW": 0.13, "spread": "0.22 eV (157%)"}, "reaction_energy_eV": {"r²SCAN+rVV10": -0.98, "rev-vdW-DF2": -0.64, "optB88-vdW": -0.79, "spread": "0.34 eV (35%)"}, "vibrations": "estimated", "log10_prefactor_per_second_at_250_C": 10.3, "notes_on_the_results": {"doubts": ["By r²SCAN+rVV10 at 250 °C its H could return within a second, so its rate holds only if that H is carried off.", "Its saddle wasn't followed down to the reactants and the products."]}}, "log10_rate_of_the_fastest_reaction_per_site_per_second": {"r²SCAN+rVV10": [-4.9, -4.9, -4.8], "rev-vdW-DF2": [-7.4, -6.9, -6.5], "optB88-vdW": [-4.8, -4.8, -4.7], "spread": [2.6, 2.1, 1.8]}}, "SiO₂": "It wasn't calculated, since this layer isn't shown to stay at any of these temperatures, by any of the methods."}, "comparison": {"about": "These are calculated steps on ideal slabs, and no forecast of whether or where a film grows, even where the methods agree. A rule that we built on such steps called 22 of 50 published cases of selective deposition rightly (44%), where always saying “no selectivity” gets 25. What follows comes from the same states as the rates above. The precursor's uptake is how often an empty site gains it for at least a second. Where the bound molecule stays that long, every collision is assumed to count, less any that a calculated saddle before that state turns back. Otherwise it's the collisions times the chance of its likeliest reaction that leaves its central atom there. It has a range where a product can fall back or carry that atom off, or where the whole molecule, if it ignored its neighbours, would fill most sites but leaves within a second, as the further step that uses that state up takes a second or no time. Where r²SCAN+rVV10 has a by-product leave within that second, its calculated exit is the further step, and gives no range. By our own criterion the inhibitor stays where a lone molecule takes the layer's form within 100 s at 100 Pa, and then can't return to the gas within a second. A form that loses an H to a metal, or an acidic one to a bare metallic nitride's N or a metal's adsorbed O (whose hop to the metal is assumed), stays instead unless it's over 0.2 eV uphill in free energy, with that H adsorbed or gone as H₂ at 0.1 Pa, and always where we lack the H's energy. The layer is then taken to be complete, unless heat removes one of its molecules, or takes one over the top of a scission on a metal (other than a β hydrogen's), within a second, which may only thin it, and the precursor then has no rate. Nor has it where a form that wouldn't last crosses such a top, or loses one of two fragments other than H, sooner than it returns to the gas. Otherwise, where no form stays the surface is taken to be clean, though a few molecules may still break there, and where only another form does, whose layer wasn't calculated, the precursor has no rate. A layer is full by our own cut-off on what a further molecule gains, and a missing molecule's site is as it was before the inhibitor came. Further bonds, cross-links and reactions of a molecule's leftover ligands are left out, and only a few sorts of loss were searched. A form that has given off a by-product is assumed not to return, though on a hydroxylated oxide it might, by taking a neighbouring OH's proton.", "the_inhibitor's_fate": {"W(110)": {"note": "These leave out its decomposition, which has no calculated rate.", "r²SCAN+rVV10": ["stays unless it decomposes", "stays unless it decomposes", "stays unless it decomposes"], "rev-vdW-DF2": ["stays unless it decomposes", "stays unless it decomposes", "stays unless it decomposes"], "optB88-vdW": ["stays unless it decomposes", "stays unless it decomposes", "stays unless it decomposes"]}, "SiO₂": {"r²SCAN+rVV10": ["reacts too slowly to stay", "reacts too slowly to stay", "reacts too slowly to stay"], "rev-vdW-DF2": ["reacts too slowly to stay", "reacts too slowly to stay", "reacts too slowly to stay"], "optB88-vdW": ["reacts too slowly to stay", "reacts too slowly to stay", "reacts too slowly to stay"], "HSE06-D3(BJ)": ["reacts too slowly to stay", "reacts too slowly to stay", "reacts too slowly to stay"], "ωB97M-V": ["reacts too slowly to stay", "reacts too slowly to stay", "reacts too slowly to stay"]}}, "log10_of_the_precursor's_uptake_on_W(110)_over_that_on_SiO₂": {"without the inhibitor": {"r²SCAN+rVV10": [0.1, 0.8, 1.8], "rev-vdW-DF2": [0.1, 0.9, 1.9], "optB88-vdW": [0.0, 0.0, 0.1], "spread": [0.1, 0.9, 1.8]}}, "at_250_C": {"the inhibitor": "By r²SCAN+rVV10, on W(110) the inhibitor stays unless it decomposes, and on SiO₂ it reacts too slowly to stay. On W(110) no rate is given for the layer's loss by heat.", "without the inhibitor": "By r²SCAN+rVV10, on W(110) the precursor binds by 3.1 eV and stays, and is assumed to be taken up at every collision, which is an upper limit, as any barrier on its way in is left out. On W(110) its bound state already has a bond far longer than in the gas, and so is partly reacted. On SiO₂ the precursor is taken up by reacting (O–H* + Hf(MeCp)₂Me(OMe) → O–Hf(MeCp)₂(OMe)* + CH₄), at about 10^3 s⁻¹. Its calculated uptake is within tenfold on the two by all 3 methods. It's over 1 s⁻¹ on both by all 3 methods."}}, "run_times": {"about": "Measured hours of all the calculations that this pair draws on, most of which other records share. A card is a GPU.", "programs": ["dft", "dft", "PET-MAD-S 1.6.0", "simple-dftd3 1.7"], "r²SCAN+rVV10": {"core_hours": 1428.66, "card_hours": 0.62}, "rev-vdW-DF2": {"core_hours": 159.3}, "optB88-vdW": {"core_hours": 165.62}, "HSE06-D3(BJ)": {"core_hours": 0.26, "card_hours": 0.14}, "ωB97M-V": {"core_hours": 0.91, "card_hours": 0.28}, "searches, and other runs": {"core_hours": 374.55, "card_hours": 0.26}}}